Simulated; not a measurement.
{"fragment": "CH2OH", "formula": "CH3O", "covered_by": "hfac*, 3 in the cell, or 1.9 a nm²", "abbreviations": {"hfac": "hexafluoroacetylacetonate, C5HO2F6"}, "face": "Ir(111)", "about": "Part of a network of reactions for the thermal atomic layer deposition of Ir on itself. The slab was cut from the crystal at rev-vdW-DF2's lattice (a = 3.859 Å), and is 11.1 Å thick, with its lowest 67% of atoms held. In rev-vdW-DF2's tests of this slab with Cl, CO and an adatom, a finer k-mesh than the energies' moved an energy of adsorption by up to 0.02 eV (1.0%), a wider cell (where the site was the same) by 0.05 eV (2.3%), and more held layers by 0.06 eV (2.9%), where the percentages are of those energies' mean size.", "method": "Plane-wave PAW DFT in our DFT code. rev-vdW-DF2 made the structures and vibrations, from starts that learned potentials proposed, and r²SCAN+rVV10, optB88-vdW and RPBE are single points on those structures. optB88-vdW is close kin to rev-vdW-DF2, so their agreement shows little. RPBE has no dispersion, so it binds large fragments too weakly, to the slab and to each other. A star marks what is adsorbed. Energies are electronic, with no zero-point energy unless they say so. PET-MAD ran with D3 dispersion. The slab is Ir150, with its lowest 100 atoms held, in a cell of 1.61 nm² by 30 Å, with a dipole correction. Its k-mesh is 2×2 shifted for structures and 3×3 shifted for energies, which are extrapolated from a Gaussian smearing of 0.2 eV. Each energy had a search for lower electronic states. rev-vdW-DF2's also tested for a magnet, and the other methods have spin only where it found one. In a bond or a structure the slab's atoms are marked (s) and the layer's (l), and z is from the slab's highest atom under the layer alone. Atoms count as bonded within 1.22 times the sum of their covalent radii plus 0.1 Å, and hollows of different stacking aren't told apart. Wavenumbers are with the slab held still, so by the reduced mass the stretch of a bond to one of its atoms is too low, by up to about half where that atom is much the lighter. The layer is held still too, so the stretch of a heavy atom's bond to one of its light atoms can be several times too low. The layer's copies are spectators, and whatever the equation names is added to them. Every structure has that same count, which stay whole on the slab but are arranged anew, and its energy is taken against the layer alone, as its own search arranged it, which needn't be the lowest way. What is added can squeeze the spectators into the rest of a small cell, which can cost more than on a wide face at this coverage. Only a metal atom that is added, bare or in a complex, may bond to spectators, and not if one of its ligands is their like. Any other bond to one counts as another species, and so as another step. Whether such a layer would form, or last at a process's temperature, isn't tested here.", "the_layer_alone_in_rev-vdW-DF2": {"copies_by_their_bonds": {"C to 1 Ir (×2); O to 1 Ir (×2)": 3}}, "known_errors": ["Against 9 binding energies of H, O and small molecules on Ru, Rh and Ir, derived from measurements, the mean absolute error was 0.33 eV (29% of the mean size) in rev-vdW-DF2, 0.49 (43%) in r²SCAN+rVV10, 0.33 (29%) in optB88-vdW and 0.29 (25%) in RPBE. In rev-vdW-DF2, all of them were too strong. RPBE's error is mostly that of NH₃ and two alkanes, which it binds too weakly or not at all. In rev-vdW-DF2, 7 differences between them of over 0.2 eV (0.61 on average) were 25% off, and 100% had the right sign. So rev-vdW-DF2 missed our pass mark (0.2 eV and 25%, with differences under 50% off and 85% right in sign). Trends between faces are barely tested. No measured case had a halogen, a precursor or a large ligand, or was on Mo or a compound.", "That check is of clean faces. Among spectators only two values were checked, water's binding among O on Ru and CO's barrier to burning among O on Rh (with 0.44 of a layer, against the measured 0.5), and the mean absolute error was 0.18 eV (20% of the mean size) in rev-vdW-DF2, 0.33 (37%) in r²SCAN+rVV10, 0.18 (21%) in optB88-vdW and 0.27 (30%) in RPBE. These are too few for a pass.", "A lower arrangement may exist. A fragment that is no step's reactant has seldom had such a start.", "Of 161 random states and tops on covered faces, a search twice as long from another seed found one lower by over 0.1 eV for 29 (18%), by 1.12 eV at most, and only a higher one for 25. It found one for 1 of the 2 that had none.", "In 14 random cases with no spin in the narrower cells, VASP's r²SCAN+rVV10 gave the saddles' heights over their two ends within 0.008 eV of this program's on average (1.0% of their mean size), and 0.04 eV at worst."], "search": "The learned potential PET-MAD relaxed 73 starts, and then 32 changes to the lowest. Some were set aside, as it bonded to a spectator (7 starts); it broke up (1 start). Another learned potential relaxed the lowest again. DFT relaxed 4 of the proposed structures.", "reaction": "CH4(g) + H2O(g) → CH2OH* + 1.5 H2(g)", "its_energy_eV": {"covered": {"rev-vdW-DF2": 0.77, "r²SCAN+rVV10": 0.63, "optB88-vdW": 0.73, "RPBE": 2.0, "range": "1.37 eV, 133% of their mean size (0.14 eV without RPBE)", "signs": "agree"}, "clean": {"rev-vdW-DF2": 0.74, "r²SCAN+rVV10": 0.68, "optB88-vdW": 0.73, "RPBE": 1.61}}, "rise_from_the_clean_face_eV": {"rev-vdW-DF2": 0.02, "r²SCAN+rVV10": -0.05, "optB88-vdW": -0.01, "RPBE": 0.38, "range": "0.43 eV, 374% of their mean size (0.07 eV without RPBE)", "signs": "differ, but only by RPBE's"}, "in_rev-vdW-DF2": {"bonded": "C to 1 Ir; O to 1 Ir", "bonded_on_the_clean_face": "C to 1 Ir; O to 1 Ir", "bonds_to_the_slab_Å": {"C1–Ir(s)": [2.09], "O4–Ir(s)": [2.21]}, "own_bonds_Å": {"C1–H2": 1.09, "C1–H3": 1.09, "C1–O4": 1.47, "O4–H5": 1.0}, "bader_charge_e": 0.04, "bader_charges_e": {"C1": 0.26, "H2": 0.08, "H3": 0.07, "O4": -0.98, "H5": 0.61}, "work_function_eV": {"the_layer_alone": 6.14, "with_it": 5.91}, "wavenumbers_cm-1": "210 254 329 346 555 725 800 876 1118 1176 1316 1395 2999 3079 3215", "to_the_nearest_spectators_Å": ["H5–O(l) 1.74", "H2–O(l) 2.20", "H3–F(l) 2.53"], "structure_Å": "C1 0.00 0.00 1.98; H2 -0.63 -0.72 2.51; H3 0.98 0.12 2.46; O4 -0.68 1.30 2.03; H5 0.04 1.96 2.24; Ir(s) 0.20 -0.55 -0.03; Ir(s) -1.18 1.79 -0.06; O(l) 1.70 2.28 1.83; O(l) -2.74 -0.34 1.98; F(l) 1.90 -1.37 4.29"}, "notes": ["Some of the clean face's values are from a cell of another width."], "run_times": ["a search for a fragment's layers with the learned potential PET-MAD (234 atoms): 5,997 s on 16 vCPUs (AMD EPYC).", "anneals by molecular dynamics, and relaxations with a learned potential, and not DFT (192 atoms): 169 s on one shared H100.", "relaxations with a learned potential, and not DFT, 2 runs (192 to 197 atoms): 1 to 3 s each on one shared H100.", "rev-vdW-DF2 relaxation of a slab in our DFT code, 8 runs (192 to 197 atoms): 379 to 1,553 s each on 16 vCPUs (AMD EPYC, Intel Xeon).", "a run of our DFT code that needed more memory, 3 runs (192 to 197 atoms): 425 to 515 s each on 16 vCPUs (AMD EPYC).", "a run of our DFT code that needed more memory (192 atoms): 1,212 s on 32 vCPUs (AMD EPYC).", "rev-vdW-DF2 single point on a slab in our DFT code, with a search for lower electronic states (192 atoms): 1,584 s on 60 vCPUs (Intel Xeon).", "a search for a fragment's poses with the learned potential PET-MAD (155 atoms): 432 s on 16 vCPUs (Intel Xeon).", "a search for a fragment's poses among spectators with the learned potential PET-MAD (197 atoms): 1,212 s on 16 vCPUs (Intel Xeon).", "rev-vdW-DF2 single point on a slab in our DFT code, with a search for lower electronic states, 2 runs (192 to 197 atoms): 1,171 to 1,297 s each on 32 vCPUs (AMD EPYC, Intel Xeon).", "r²SCAN+rVV10 single point on a slab in our DFT code, with a search for lower electronic states, 2 runs (192 to 197 atoms): 1,039 to 2,329 s each on 16 vCPUs (AMD EPYC, Intel Xeon).", "optB88-vdW single point on a slab in our DFT code, with a search for lower electronic states, 2 runs (192 to 197 atoms): 357 to 553 s each on 16 vCPUs (AMD EPYC, Intel Xeon).", "RPBE single point on a slab in our DFT code, with a search for lower electronic states, 2 runs (192 to 197 atoms): 304 to 574 s each on 16 vCPUs (AMD EPYC, Intel Xeon).", "rev-vdW-DF2 single point on a slab in our DFT code, with a search for lower electronic states (192 atoms): 203 s on 16 vCPUs (AMD EPYC).", "rev-vdW-DF2 force constants of an adsorbate by finite differences in our DFT code (197 atoms): 1,986 s on 16 vCPUs (AMD EPYC)."]}